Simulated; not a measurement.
{"formula": "CdZnTe2", "space_group": "Cm", "property": "point defect", "of": {"defect": "Zn vacancy", "site": ["Zn", "2a", 0.4921, 0, 0.4873]}, "method": {"name": "r²SCAN+rVV10 supercell at one k-point, searched from several starting structures in PBEsol, corrected for its size, and set against HSE06's band edges", "program": "VASP 6.6.1, with our DFT code for the band edges and the permittivity, and pydefect 0.10.1 for the correction", "known_error": "This sort of defect wasn't checked systematically, but donors' levels deeper than 0.1 eV were 0.4 eV from measured ones on average, and anion vacancies' 0.6 eV, and localised holes were up to 0.8 eV too deep; formation energies were 0.5 eV off for Schottky and Frenkel pairs, nearly all in halides, and a like calculation of neutral oxygen vacancies was 0.8 eV off."}, "notes": ["Charges from +4 to −2 were calculated, in a supercell of 48 atoms whose images lie 10.6 Å apart. There, at one mean-value k-point, away from Γ, VASP relaxed 33 defect structures with PBEsol, and then, with r²SCAN+rVV10, the best at each charge that the defect held. A relaxation stops, often at its first step in the second functional, once it is predicted to gain under 4 meV more in the first or 8 meV in the second, and that gain is counted. One that runs out of steps may have up to 50 meV left. The size correction (after Kumagai and Oba) uses a static permittivity of 10.0 to 10.6 by axis. Of two sites it is on the one that is lowest at a charge of −2, by 0.00 eV in PBEsol. Its other charges were started only there, and on another site its levels may differ.", "The remaining notes are on the crystal's structure and ground state.", "The gap in r²SCAN+rVV10 is typically 20 to 30% too narrow, by our tests.", "With spin–orbit coupling a gap in r²SCAN+rVV10 is usually too narrow, so it needn't be nearer the real one than the gap without."], "caution": "Some of these results are doubtful; see the notes after them.", "values": {"host_band_gap_eV": 1.84, "stable_charges": [2, 0, -1, -2], "transition_levels": [{"charges": "+2/0", "above_valence_band_eV": 0.01, "below_conduction_band_eV": 1.83}, {"charges": "0/-1", "above_valence_band_eV": null, "below_conduction_band_eV": null}, {"charges": "-1/-2", "above_valence_band_eV": 0.62, "below_conduction_band_eV": 1.22}], "formation_energy_with_fermi_level_at_valence_band_top_eV": {"+3": 2.08, "+2": 1.68, "+1": 2.49, "0": 1.69, "-1": 1.77, "-2": 2.39}, "formation_energy_with_fermi_level_in_mid_gap_eV": 0.55, "growth_for_these_energies": {"favours_the_defect": "most", "chemical_potentials_from_elements_at_0_K_eV": {"Zn": -1.07}, "in_equilibrium_with": ["the phases into which the crystal would decompose, in its place", "elemental Te", "solid ZnTe from the Materials Project"]}, "opposite_growth": {"chemical_potentials_from_elements_at_0_K_eV": {"Zn": -0.04}, "in_equilibrium_with": ["the phases into which the crystal would decompose, in its place", "elemental Cd", "solid CdTe from the Materials Project", "solid ZnTe from the Materials Project"], "adds_to_formation_energy_eV": 1.03}, "unpaired_electrons": {"+2": 0, "0": 0, "-1": 1, "-2": 0}}, "structure": {"cell": {"a": 16.469, "b": 4.433, "c": 7.714, "beta": 117.39}, "sites": [["Cd", "2a", 0, 0, 0], ["Cd", "2a", 0.2414, 0, 0.9093], ["Zn", "2a", 0.4921, 0, 0.4873], ["Zn", "2a", 0.7496, 0, 0.4172], ["Te", "2a", 0.0501, 0, 0.6985], ["Te", "2a", 0.3097, 0, 0.3185], ["Te", "2a", 0.5676, 0, 0.248], ["Te", "2a", 0.8088, 0, 0.7966]], "relaxed_in": "r²SCAN+rVV10", "starting_structure": "a calculated one from the Alexandria database"}, "ground_state": {"method": "r²SCAN+rVV10", "program": "our DFT code", "energy_above_hull_meV_per_atom": 19, "magnetic_order": "none"}, "notes_on_the_results": {"notes": ["Aligned by the mean electrostatic potential, HSE06's valence-band top lies 0.23 eV below r²SCAN+rVV10's, and its conduction-band bottom 0.21 eV above r²SCAN+rVV10's, whose gap is 1.40 eV with the supercell's settings. These values leave out spin–orbit coupling, which narrows the ground state's gap by 0.25 eV. Unless it is said below, a deep level stays put while those edges move, so its depth changes by that edge's shift.", "The level (+2/0) takes more than one electron at once (negative U), and there the charge +1 lies 0.81 eV higher. The level (0/−1) isn't settled, since if the localised hole comes out too deep, it comes out too near the valence band. The crossing (0/−2) doesn't depend on that, and lies 0.35 eV above the valence-band top. At the level (−1/−2) the hole is localised on and around one Te (one with 2 Cd and 1 Zn neighbours), though it is at the point of spreading. Its energy is taken from the orbital that it empties, in the distorted cell with that orbital filled, since r²SCAN would spread it out, and moves with the valence-band top from r²SCAN to HSE06. In our tests holes that spread this far over their neighbours came out 0.2 to 0.3 eV too deep in a cell of the usual size.", "At a charge of −2, its 4 nearest Te (at first 2.66 Å away) move about 0.15 Å inwards. At a charge of 0, its 4 nearest Te (at first 2.66 Å away) move by 0.1 to 0.6 Å inwards, and two Te have formed a bond of 2.84 Å. At a charge of +2, one Te atom nearby moves 3.2 Å, into the empty site, and then has 3 Te at 2.83 to 2.96 Å. At a charge of −1 the defect has the localised hole. 34% of its orbital is on one Te, with 28% in all on two more Te, up to 4.6 Å away. The first Te's bond to Zn, of 2.59 Å, lengthens by 0.07 Å, and its 2 bonds to Cd, of 2.76 Å, lengthen by 0.03 Å. The Te moves 0.30 Å relative to those neighbours.", "These energies put the crystal 19 meV per atom above its competing phases of other formulas, which is within the functional's error, so it is taken as level with them, which narrows the chemical potentials' range or fixes them.", "The following capture's numbers are only for information, and aren't settled, since the carrier is loosely trapped, and in GaN such a one's emission came out 0.8 eV too low. At a charge of −1 the defect can capture an electron from the conduction-band bottom, which frees 1.22 eV. The atoms then move, by 5.0 amu^½ Å in mass-weighted distance, and give 0.33 eV to phonons, so the emission peaks at 0.89 eV. Of that relaxation, 0.09 eV is the correction for the cell's size, mostly for the ions' polarisation beyond it. The motion and its forces are only those within the cell. By the forces that set off that motion, the phonons' mean energy is 14 meV, and so the Huang–Rhys factor is 24. That makes the band 0.16 eV wide at half its height in the cold, and 0.31 eV at 300 K. The two states' parabolas cross 0.60 eV up, which is the classical barrier to capture without light. Any error in HSE06's gap passes into these energies.", "At a charge of 0 or above, the vacancy's holes can bond the anions around it in many ways. So further starting structures brought those anions together, or moved one towards the empty site. The most promising new structures, if any, were also relaxed in r²SCAN+rVV10, and count where it finds them clearly lower. A still lower one isn't ruled out. That near the valence-band top, and at so high a charge, (+2/0) may not lie in the gap at all, given the error of the correction for the cell's size.", "These numbers aren't settled, and are only for information. Counted from the valence-band top, the runs put the level (0/−1) at 0.09 eV.", "With the Fermi level at the valence-band top, the formation energy is 2.93 eV at a charge of +4. By these runs that charge is never stable, and in a larger cell the defect may not keep it.", "With the Fermi level less than 0.64 eV below the conduction-band bottom its energy is below zero, so it would form until it had pushed the Fermi level back.", "At a charge of +3, where it isn't stable, the last carriers may be the band's own, which only so small a cell holds near the defect. The level (+2/0) lies inside r²SCAN's own valence band, and would leave the gap if it moved with that edge to HSE06's. The charge −1 is stable by only 0.27 eV, which is within this method's error, so it may not be stable at all. At a charge of +2 it has in effect become Te on Zn's site beside a vacancy of Te. No barrier to that change was calculated, so a plain vacancy may persist, with other levels. Only the nearest neighbours are listed, so longer bonds may be left out.", "The remaining notes are on the crystal's structure and ground state.", "Another structure of this formula, one from the Materials Project in space group I-42d, lies 15 meV per atom below the crystal."]}, "run_times": {"this_property": ["Our DFT code, r²SCAN single point, 2 runs (8 atoms): 11 s (45 k-points) and 26 s (160 k-points) on 4 vCPUs (AMD EPYC).", "Our DFT code, r²SCAN single point with band energies, 2 runs (8 atoms, 45 k-points): 12 s (bands at 5 k-points) and 32 s (bands at 92 k-points) on 4 vCPUs (AMD EPYC).", "Our DFT code, HSE06 single point (8 atoms, 72 k-points): 2.5 min on 16 vCPUs (AMD EPYC).", "Our DFT code, r²SCAN single point with band energies (8 atoms, 80 k-points, bands at 4 k-points): 19 s on 4 vCPUs (AMD EPYC).", "Our DFT code, r²SCAN DFPT Γ-point phonons, permittivity and Born charges with their ground state (8 atoms, 96 k-points, 450-point k-mesh for the density and further k-points of its own for the field's response): 2.1 min on 16 vCPUs (AMD EPYC).", "pydefect, finite-size charge corrections, 34 runs: 2 to 3 s each on 4 vCPUs (AMD EPYC), summing to 89 s.", "Its runs, timed or not, include those on the perfect crystal, and any on an element, but not those behind its hull of competing phases."]}}